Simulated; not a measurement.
{"formula": "Ge2AsTe6", "space_group": "C2/c", "property": "electric field gradients and quadrupole couplings", "method": {"name": "r²SCAN+rVV10", "program": "dft", "known_error": "In our tests on 74 crystals, 83 quadrupole couplings of various elements lay typically 10% from the measured ones, and within 25% four times in five, though small ones can be far off."}, "notes": ["The gradients are for atoms at rest. Vzz is the tensor's principal value of largest size. A coupling is the size of eQVzz/h, for the isotope's tabulated quadrupole moment Q (Stone, IAEA, INDC(NDS)-0833, 2021). A site's number counts its element's sites in the structure's order.", "Spin–orbit coupling is left out, which can move the gradients at and beside Te. In our tests it moved some heavy elements' by next to nothing, and Bi's in Bi₂Se₃ by over half."], "caution": "Some of these results are doubtful; see the notes after them.", "values": {"sites": {"Ge": {"Vzz_1e21_V_per_m2": -1.24, "asymmetry": 0.37, "isotope": "73Ge", "quadrupole_coupling_size_MHz": 5.89, "highest_NQR_line_MHz": 0.971}, "As": {"Vzz_1e21_V_per_m2": -4.59, "asymmetry": 0.99, "isotope": "75As", "quadrupole_coupling_size_MHz": 34.5, "highest_NQR_line_MHz": 19.9}, "Te1": {"Vzz_1e21_V_per_m2": 41.7, "asymmetry": 0.37}, "Te2": {"Vzz_1e21_V_per_m2": 24.4, "asymmetry": 0.95}, "Te3": {"Vzz_1e21_V_per_m2": 13.6, "asymmetry": 0.74}}}, "structure": {"cell": {"a": 13.965, "b": 11.479, "c": 7.166, "beta": 117.08}, "sites": [["Ge", "8f", 0.2152, 0.0804, 0.4698], ["As", "4e", 0, 0.4194, 0.25], ["Te", "8f", 0.0732, 0.089, 0.0262], ["Te", "8f", 0.1303, 0.2791, 0.5737], ["Te", "8f", 0.1516, 0.3964, 0.081]], "relaxed_in": "r²SCAN+rVV10", "starting_structure": "a calculated one from the Alexandria database"}, "ground_state": {"method": "r²SCAN+rVV10", "program": "dft", "energy_above_hull_meV_per_atom": 96, "magnetic_order": "none"}, "notes_on_the_results": {"notes": ["By Löwdin's projections, As's p orbital along the axis of Vzz holds 1.09 electrons, and the two across it 0.99 each on average. These counts move charge from anions to cations, so they compare only between sites with like neighbours, and to about 0.03 electron. In our tests an imbalance of under 0.2 electron followed the gradient poorly.", "At Ge, Te1, Te2 and Te3, a coarser mesh of k-points may change the gradient by up to a quarter, or by 0.04 × 10²¹ V/m² where it is small.", "Where the asymmetry is near 1, Vzz's sign and axis say little."]}, "run_times": {"this_property": ["r²SCAN+rVV10 single point with electric field gradients, 2 runs (18 atoms): 34 s (180 k-points) and 42 s (384 k-points) on 16 vCPUs (AMD EPYC).", "r²SCAN+rVV10 single point (18 atoms, 180 k-points): 41 s on 16 vCPUs (AMD EPYC).", "Together these used 31 vCPU-minutes."]}}